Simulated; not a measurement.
{"formula": "Y6CrGe2S14", "space_group": "P1", "property": "refractive index and optical absorption", "method": {"name": "r²SCAN by independent particles, moved to HSE06's gap, without excitons, local fields, phonons or spin–orbit coupling", "program": "dft", "known_error": "We have no test on magnets, and in our tests on 54 other crystals with direct gaps over 1.2 eV, it missed the refractive index measured below the gap by 3% on average."}, "notes": ["HSE06 can open a false gap in a magnetic chalcogenide, pnictide or intermetallic compound of V, Cr, Fe, Co or Ni that is really a metal, or make a real gap far too wide: in one of our tests three times the measured one.", "The onsets share the error of HSE06's gap. In our tests on 44 magnetic insulators of 3d metals, HSE06 missed the measured gap, mostly an edge of absorption, by 0.7 eV on average, and was usually too wide.", "The remaining notes are on the crystal's structure and ground state.", "r²SCAN can choose the wrong magnetic order, or give one to a crystal that really has none."], "caution": "Some of these results are doubtful; see the notes after them.", "structure": {"cell": {"a": 5.897, "b": 9.684, "c": 9.783, "alpha": 60.57, "beta": 89.49, "gamma": 89.98}, "sites": [["Y", "1a", 0, 0, 0], ["Y", "1a", 0.0007, 0.5028, 0.9211], ["Y", "1a", 0.492, 0.6438, 0.1419], ["Y", "1a", 0.4914, 0.7239, 0.5634], ["Y", "1a", 0.4941, 0.2177, 0.64], ["Y", "1a", 0.9953, 0.0859, 0.414], ["Cr", "1a", 0.8036, 0.865, 0.7743], ["Ge", "1a", 0.4229, 0.1938, 0.1124], ["Ge", "1a", 0.9138, 0.5305, 0.4463], ["S", "1a", 0.0387, 0.1076, 0.6816], ["S", "1a", 0.0411, 0.7663, 0.6316], ["S", "1a", 0.0559, 0.7067, 0.0396], ["S", "1a", 0.2629, 0.9568, 0.2553], ["S", "1a", 0.2636, 0.3434, 0.1999], ["S", "1a", 0.2673, 0.2852, 0.8769], ["S", "1a", 0.2864, 0.5266, 0.4508], ["S", "1a", 0.5565, 0.0167, 0.52], ["S", "1a", 0.5723, 0.9601, 0.923], ["S", "1a", 0.5731, 0.6222, 0.8788], ["S", "1a", 0.7563, 0.3838, 0.3554], ["S", "1a", 0.756, 0.7674, 0.3046], ["S", "1a", 0.7545, 0.4383, 0.6818], ["S", "1a", 0.7948, 0.1974, 0.1097]], "relaxed_in": "r²SCAN", "starting_structure": "a calculated one from the Materials Project"}, "values": {"refractive_index_at_long_wavelengths": 2.53, "electronic_permittivity": 6.4, "refractive_index_at_589_nm": 2.74, "refractive_index_at_589_nm_by_polarisation": {"at 38° from a": 2.67, "at 11° from b": 2.71, "at 52° from a": 2.83}, "birefringence_at_long_wavelengths": 0.051, "birefringence_at_589_nm": 0.163, "abbe_number": null, "onset_of_direct_absorption_at_1_per_μm_eV": 1.82, "onset_above_band_gap_eV": 0.07, "onset_of_direct_absorption_at_10_per_μm_eV": 4.27, "direct_absorption_at_589_nm_per_μm": 1.0, "efficiency_of_an_ideal_solar_cell_0.5_μm_thick_by_direct_absorption_percent": 21.7}, "ground_state": {"method": "r²SCAN", "program": "dft", "energy_above_hull_meV_per_atom": 16, "magnetic_order": "antiferromagnetic"}, "notes_on_the_results": {"notes": ["Every transition is moved up by 1.15 eV, which makes the least direct gap 1.82 eV, as in HSE06. The band gap in HSE06 is 1.75 eV, and without phonons nothing is absorbed between the two.", "The transition across r²SCAN's least direct gap is forbidden or nearly so: its Kane energy 2|p|²/m is under 0.01 eV. The first transition at that point whose mean Kane energy is 1 eV or more lies 2.90 eV higher.", "The polarisations' onsets lie close together: their spread, from where one reaches 1 per μm to where all do, is 0.01 eV.", "Up to 9 eV, the mean ε₂, smoothed by 0.1 eV, has peaks of 1.1 at 2.4 eV, 0.84 at 3.2 eV and 10 at 6.3 eV.", "Light of 589 nm lies above the direct gap, so the index there is the real part of a complex one, which we haven't tested and which can change fast with the wavelength. The mean index doesn't rise from 656 nm to 486, where it is 2.63 and 2.60, so it has no Abbe number.", "Sunlight (AM1.5G) offers 20.9 mA/cm² above the band gap of 1.75 eV, of which a film 500 nm thick on a mirror, with no reflection at its front, absorbs 16.3 by direct transitions. With only the radiative loss of a perfect absorber with that gap, a film's efficiency would be 21.7%. That is as uncertain as the absorption near the edge.", "The shift exceeds the gap that it corrects, so the strength of the absorption near the edge is uncertain. Where that absorption is strong, the index is uncertain too, even at long wavelengths. In a magnet one shift for all transitions is crude, and those within an ion's own shell, which colour many such crystals, are missing.", "The remaining notes are on the crystal's structure and ground state.", "Without a U, the gap in r²SCAN of a compound with moments on an open d shell can be several times too narrow."]}, "run_times": {"this_property": ["HSE06 single point with band energies (46 atoms, 8 k-points, bands at 6 k-points, spin-polarised): 6.6 min on 32 vCPUs (AMD EPYC).", "r²SCAN single point with independent-particle optics, 2 runs (46 atoms, 48 k-points, spin-polarised): 4.6 min (1 k-point for the optics, 135 empty bands) and 3.6 h (253 empty bands, k·p interpolation between the k-points) on 16 vCPUs (AMD EPYC).", "Together these used 63 vCPU-hours."]}}